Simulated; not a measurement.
{"material": "Al0.75Sc0.25N with La on 16.7% of the cation sites, as a (0001) film at -3% biaxial strain", "series": ["Wurtzites with 8 La on cation sites, in a cell of 48 formula units, as a film at -3% strain: the host changes", "Al0.75Sc0.25N with 8 X on cation sites, in a cell of 48 formula units, as a film at -3% strain: the element X changes", "Al0.75Sc0.25N with n La on cation sites, in a cell of 48 formula units, as a film at -3% strain: the number n changes", "Al0.75Sc0.25N with 8 La on cation sites, in a cell of 48 formula units, as a film: the strain changes"], "method": "Plane-wave PAW DFT in our DFT code, with static nuclei, in a neutral periodic cell of 48 formula units, Al28Sc12La8N48. Structures were searched with the learned potential PET-MAD, which also proposed the steps, and relaxed on r²SCAN+rVV10's forces at the k-point (¼, ¼, ¼). Values in r²SCAN, PBEsol and LDA are each relaxed again in that functional, on its own lattice, and HSE06's are single points on the r²SCAN+rVV10 structures. Energies, gaps and charges are taken on four k-points that include Γ, after a search for lower electronic states, which also tries spin in the main method, and in the others if the gap is narrow. A gap is between the last filled and the first empty level there, a defect's included. The smooth cutoff is centred at 570 eV, or 510 eV in HSE06. The film is a bulk cell with no surfaces, whose plane is held at this strain from the same composition's stress-free wurtzite phase (positive is tensile). Its height is free. The cations are in one fixed quasi-random arrangement. Coordinations are Hoppe's effective ones, with their weighted bond lengths. The dopants' and vacancies' sites aren't searched again in the reversed state, so it can differ in energy. Uniform reversal is a climbing elastic band on which the columns of atoms along c are held in step. The atoms are otherwise free. A barrier is its top over the starting state. That top wasn't tested for a second unstable direction, so a lower way may lie beside it. The polarisation is half the charge that a reversal moves along c, by Berry phases. Those phases, and the images' and the reversed state's energies, are at (¼, ¼, ¼). The steepest slope is the field along c at which the band's own path would run downhill throughout. Nothing is relaxed in a field, so it only estimates the intrinsic coercive field. Real films switch by nuclei and moving walls, at lower fields. The free path holds no atoms, and its barrier depends on the cell's size. It was searched with PET-MAD, on which its way between the saddles rests. The other methods have only the saddle that is highest in the main one.", "known_errors": ["The checks against measurements give mean differences, for r²SCAN+rVV10 unless another method is named. Our marks were set beforehand. A value's is in brackets, and changes between compositions or stresses have to be within 50% of their size, with 80% going the right way.", "The polarisation, against the remanent one of AlScN, AlBN, AlYN, AlGdN, GaScN and ZnMgO films: 7% off on 15 values (mark 10%); the changes are 37% off; 6 of 6 go the right way. This met our marks.", "The steepest slope of a uniform reversal's energy against its polarisation, in stress-free cells, against alloy films' coercive fields: 4.0 times as large on 9 values (mark 50%). This missed our marks. In clamped AlScN it's 6 times. Films switch by nuclei and moving walls.", "That slope's relative changes, against those of coercive fields: the changes are 39% off; 12 of 14 go the right way. This met our marks.", "Barriers have no measured values. Other dopants weren't checked, nor the effects of vacancies.", "VASP's r²SCAN+rVV10 differs by 1% on 6 barriers (of 228 meV per formula unit on average).", "In undoped crystals, on 24 barriers (of 409 meV per formula unit on average), the differences from the RPA are 3% for r²SCAN+rVV10, 4% for r²SCAN, 8% for PBEsol, 4% for LDA and 2% for HSE06.", "The free path is searched twice, the second time harder, and the lower sound one is kept. ", "Our DFT code warns that the Berry phases' mesh is coarse, but 2×2×4 k-points changed 7 polarisations by 0.2% at most.", "Another quasi-random arrangement of the dopants changed 12 uniform barriers by 4% on average, and 19 meV per formula unit at most."], "doubts": ["Some of these results are doubtful; see the notes after them."], "starting_state": {"r²SCAN+rVV10": {"a_A": 3.263, "c_A": 5.363, "c_over_a": 1.644, "mean_u": 0.3798, "least_and_most_buckling_of_a_column_A": [0.29, 0.85], "volume_per_cation_site_A3": 24.72, "by_element": {"Al": {"coordination": 3.9, "bond_A": 1.904, "bader_charge_e": 2.48}, "La": {"coordination": 4.0, "bond_A": 2.329, "bader_charge_e": 1.78}, "Sc": {"coordination": 4.0, "bond_A": 2.088, "bader_charge_e": 1.86}, "N": {"coordination": 3.3, "bond_A": 1.951, "bader_charge_e": -2.21}}, "mean_stress_in_the_plane_GPa": -7.4}, "gap_eV": {"r²SCAN+rVV10": 2.52, "HSE06": 3.3}}, "uniform_reversal": {"by the layered hexagonal structure": {"motion": "Each buckled layer flattens, and buckles the other way.", "barrier_meV_per_formula_unit": {"r²SCAN+rVV10": 413.2, "r²SCAN": 388.8, "PBEsol": 390.6, "LDA": 403.1, "HSE06": 405.9}, "polarisation_uC_per_cm2": {"r²SCAN+rVV10": 120.2, "r²SCAN": 119.7, "PBEsol": 119.3, "LDA": 121.2}, "reversed_state's_energy_meV_per_formula_unit": {"r²SCAN+rVV10": -5.9, "r²SCAN": -6.5, "PBEsol": -4.8, "LDA": -4.7}, "no_field": "In r²SCAN+rVV10, r²SCAN, PBEsol and LDA the band takes another way, or is too irregular for one.", "r²SCAN+rVV10": {"anions'_mean_travel_against_the_cations_A": 1.287, "effective_charge_of_an_anion_over_that_travel_e": -2.88, "images": {"charge_switched_uC_per_cm2": [0.0, 0.4, 1.4, 8.4, 26.4, 49.4, 74.4, 97.5, 111.5, 123.4, 142.9, 176.4, 208.6, 230.5, 238.5, 240.1, 240.4], "energy_meV_per_formula_unit": [0.0, 4.1, 19.7, 65.2, 169.9, 288.2, 367.3, 395.3, 407.8, 413.0, 390.0, 353.9, 233.0, 98.9, 28.1, 0.8, -5.9], "largest_force_left_eV_per_A": 0.06}}, "top": {"r²SCAN+rVV10": {"a_A": 3.263, "c_A": 5.609, "c_over_a": 1.719, "mean_u": 0.5038, "least_and_most_buckling_of_a_column_A": [-0.05, 0.07], "volume_per_cation_site_A3": 25.86, "by_element": {"Al": {"coordination": 3.4, "bond_A": 1.845, "bader_charge_e": 2.46}, "La": {"coordination": 3.9, "bond_A": 2.37, "bader_charge_e": 1.83}, "Sc": {"coordination": 3.9, "bond_A": 2.072, "bader_charge_e": 1.86}, "N": {"coordination": 2.9, "bond_A": 1.896, "bader_charge_e": -2.21}}, "mean_stress_in_the_plane_GPa": -10.4}, "gap_eV": {"r²SCAN+rVV10": 1.99, "HSE06": 2.67}}}}, "lowest_free_path_found": {"search": "PET-MAD relaxed 10 paths, towards 1 reversed state. The one that was kept, by its r²SCAN+rVV10 top, began as the route by the layered hexagonal structure, taken by single columns. It has 9 high summits in PET-MAD, of which r²SCAN+rVV10 refined 2.", "barrier_meV_per_formula_unit": {"r²SCAN+rVV10": 17.8, "r²SCAN": 13.8, "PBEsol": 18.0, "LDA": 19.8, "HSE06": 11.5}, "PET-MAD": {"deepest_well_on_the_way_under_both_polar_states_meV_per_formula_unit": 34}, "r²SCAN+rVV10": {"barrier_eV_per_cell": 0.85, "barrier_over_the_lowest_uniform_one": 0.04, "columns_at_the_top": {"under a fifth of the way": 19, "on their way": 1, "over four fifths of the way": 4}}, "top": {"r²SCAN+rVV10": {"a_A": 3.263, "c_A": 5.47, "c_over_a": 1.677, "mean_u": 0.4283, "least_and_most_buckling_of_a_column_A": [-0.83, 0.92], "volume_per_cation_site_A3": 25.22, "by_element": {"Al": {"coordination": 3.9, "bond_A": 1.899, "bader_charge_e": 2.48}, "La": {"coordination": 4.0, "bond_A": 2.344, "bader_charge_e": 1.8}, "Sc": {"coordination": 4.0, "bond_A": 2.092, "bader_charge_e": 1.86}, "N": {"coordination": 3.3, "bond_A": 1.948, "bader_charge_e": -2.22}}, "mean_stress_in_the_plane_GPa": -6.4}, "gap_eV": {"r²SCAN+rVV10": 2.39, "HSE06": 3.19}}}, "changes": {"from": "Al0.75Sc0.25N with La on 16.7% of the cation sites, as a (0001) film at 0% biaxial strain", "the barrier to uniform reversal by the layered hexagonal structure, in meV per formula unit": {"r²SCAN+rVV10": 106.1, "r²SCAN": 81.8, "PBEsol": 120.6, "LDA": 129.0, "HSE06": 99.2, "methods_agree_on_the_sign": "yes"}, "the barrier on the lowest free path found, in meV per formula unit": {"r²SCAN+rVV10": -9.5, "r²SCAN": -9.4, "PBEsol": -12.3, "LDA": -11.7, "HSE06": -11.2, "methods_agree_on_the_sign": "yes"}, "the polarisation that reverses by the layered hexagonal structure, in μC/cm²": {"r²SCAN+rVV10": 16.1, "r²SCAN": 15.7, "PBEsol": 16.9, "LDA": 17.5, "methods_agree_on_the_sign": "yes"}}, "r²SCAN+rVV10_structure_at_the_top_by_the_layered_hexagonal_structure": {"cell_A": [[9.788, 0.0, 0.0], [0.0, 11.303, 0.0], [0.0, 0.0, 11.219]], "fractional_positions": {"Al": "0.9931 0.9907 0.0201; 0.1375 0.2718 0.9690; 0.0210 0.1484 0.2204; 0.1968 0.4021 0.2252; 0.9853 0.9908 0.4523; 0.9984 0.1489 0.7335; 0.0481 0.4913 0.0340; 0.1668 0.9192 0.1741; 0.0224 0.5055 0.4229; 0.1273 0.7550 0.4504; 0.9791 0.6908 0.7289; 0.1520 0.9149 0.7893; 0.3276 0.1754 0.1675; 0.5022 0.4005 0.2486; 0.5158 0.2340 0.4306; 0.3754 0.5105 0.9661; 0.4998 0.7517 0.0248; 0.4947 0.9347 0.1704; 0.4680 0.7565 0.3855; 0.4967 0.9230 0.7999; 0.8722 0.2346 0.0366; 0.6634 0.1697 0.1745; 0.8448 0.2328 0.3979; 0.6732 0.1704 0.7846; 0.8251 0.7486 0.9873; 0.8048 0.9297 0.2417; 0.6563 0.4811 0.4299; 0.8316 0.9265 0.7445", "La": "0.1880 0.2466 0.4844; 0.1816 0.4736 0.7393; 0.9688 0.6945 0.2193; 0.6297 0.0248 0.5359; 0.8758 0.3837 0.6409; 0.7722 0.4866 0.9248; 0.7632 0.7418 0.4999; 0.6085 0.6294 0.7478", "Sc": "0.1591 0.7308 0.9624; 0.3158 0.0074 0.9810; 0.5058 0.2772 0.9854; 0.3153 0.9714 0.4572; 0.3282 0.1697 0.7714; 0.5086 0.3928 0.6275; 0.3095 0.6623 0.2075; 0.3514 0.5325 0.4424; 0.3347 0.7430 0.6514; 0.6849 0.0000 0.9760; 0.8553 0.4093 0.2383; 0.6410 0.6544 0.2081", "N": "0.9987 0.9802 0.2190; 0.1798 0.2446 0.2356; 0.9975 0.1473 0.4228; 0.1706 0.4501 0.4962; 0.9961 0.9944 0.7576; 0.1446 0.2495 0.7217; 0.0280 0.1470 0.0393; 0.2118 0.4321 0.9738; 0.0464 0.4914 0.2071; 0.1638 0.7656 0.1542; 0.9826 0.6587 0.4525; 0.1296 0.9040 0.5012; 0.9559 0.5363 0.7538; 0.1507 0.7492 0.7642; 0.9641 0.6381 0.0036; 0.1443 0.9143 0.9677; 0.3232 0.0109 0.1722; 0.4964 0.2517 0.1779; 0.3896 0.1333 0.4760; 0.4885 0.3884 0.4352; 0.3248 0.9879 0.7698; 0.5151 0.2429 0.7407; 0.3127 0.1907 0.9701; 0.5378 0.4437 0.9467; 0.3479 0.4863 0.2485; 0.4764 0.7745 0.1998; 0.2866 0.7023 0.3908; 0.4745 0.8749 0.4882; 0.3887 0.5565 0.6649; 0.5072 0.7920 0.7165; 0.3544 0.6655 0.9766; 0.4999 0.9133 0.9887; 0.6463 0.0164 0.2207; 0.8415 0.2274 0.2112; 0.6862 0.2073 0.4645; 0.8756 0.4017 0.4086; 0.6679 0.0033 0.7941; 0.8332 0.2107 0.7283; 0.6956 0.1863 0.9969; 0.9522 0.3641 0.9659; 0.6676 0.4735 0.2468; 0.7685 0.7746 0.2680; 0.5705 0.6296 0.4240; 0.8175 0.9357 0.4640; 0.6783 0.4835 0.6035; 0.8199 0.7698 0.7261; 0.6668 0.6750 0.0196; 0.8418 0.9007 0.0284"}}, "notes_on_the_results": {"doubts": ["In PET-MAD the free path passes through a structure 34 meV per formula unit below both polar states. The barrier that is given counts from the start, and the climb out of that structure is larger.", "On the free path HSE06 has only a point at the r²SCAN+rVV10 top, and is much lower there. Its own top may lie elsewhere on that path and be higher.", "The free path's top lies at 0.49 eV a cell in PET-MAD and 0.86 in r²SCAN+rVV10, where an atom has moved 0.12 Å from the path. So the search is a poor guide here, and it wasn't tested that this saddle still joins the two states."]}, "run_times": ["one route's r²SCAN+rVV10 relaxations and elastic bands in our DFT code, with starts and steps from PET-MAD (96 atoms): 2,686 s on 8 vCPUs (Intel Xeon).", "a search for paths with PET-MAD, and its r²SCAN+rVV10 saddles in our DFT code, 2 runs (96 atoms): 2,341 to 5,351 s each on 16 vCPUs (AMD EPYC, Intel Xeon).", "r²SCAN+rVV10 single points in our DFT code, with a search for lower electronic states and Bader charges (96 atoms): 989 s on 8 vCPUs (Intel Xeon).", "the phases, bands and saddle relaxed again in r²SCAN, in our DFT code, with steps from PET-MAD (96 atoms): 2,322 s on 8 vCPUs (Intel Xeon).", "r²SCAN single points in our DFT code, with a search for lower electronic states (96 atoms): 494 s on 8 vCPUs (Intel Xeon).", "the phases, bands and saddle relaxed again in PBEsol, in our DFT code, with steps from PET-MAD (96 atoms): 1,299 s on 8 vCPUs (Intel Xeon).", "PBEsol single points in our DFT code, with a search for lower electronic states (96 atoms): 71 s on 8 vCPUs (Intel Xeon).", "the phases, bands and saddle relaxed again in LDA, in our DFT code, with steps from PET-MAD (96 atoms): 2,264 s on 8 vCPUs (Intel Xeon).", "LDA single points in our DFT code, with a search for lower electronic states (96 atoms): 106 s on 8 vCPUs (Intel Xeon).", "HSE06 single points in our DFT code, with a search for lower electronic states (96 atoms): 2,336 s on 16 vCPUs (Intel Xeon).", "r²SCAN+rVV10 single points in our DFT code, with a search for lower electronic states and Berry phases (96 atoms): 715 s on 8 vCPUs (AMD EPYC).", "r²SCAN single points in our DFT code, with a search for lower electronic states and Berry phases (96 atoms): 1,371 s on 8 vCPUs (Intel Xeon).", "PBEsol single points in our DFT code, with a search for lower electronic states and Berry phases (96 atoms): 176 s on 8 vCPUs (AMD EPYC).", "LDA single points in our DFT code, with a search for lower electronic states and Berry phases (96 atoms): 403 s on 8 vCPUs (Intel Xeon)."]}